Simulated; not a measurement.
{"formula": "CaMg2N2", "space_group": "P-3m1", "property": "Seebeck coefficient against doping and temperature", "of": {"carriers": "electrons"}, "method": {"name": "Boltzmann equation at a constant relaxation time, on HSE06's bands with spin–orbit coupling, as our own script fitted them to its levels and r²SCAN's", "program": "The DFT code and BoltzTraP2 26.3.1"}, "notes": ["BoltzTraP2 interpolated the bands from 149 k-points that symmetry leaves distinct, and misses further points near the edges by about 2 meV.", "Each mass is that of one parabolic band with as many electrons and the same conductivity or Seebeck coefficient.", "The values without an axis are for grains of all orientations side by side.", "While one sign of carrier conducts, the coefficient depends on how the relaxation time changes with energy, and not on its length. The second set of values has scattering in proportion to the density of states, which in doped crystals missed measurements by more, nearly always falling short, and sometimes had the wrong sign.", "Doping only moves the Fermi level in the static crystal's bands, which is crude at 10²¹ per cm³. Phonon drag and polarons are left out, and whether the crystal can be so doped or so heated isn't calculated.", "The remaining notes are on the crystal's structure and ground state.", "The gap in r²SCAN is typically 20 to 30% too narrow, by our tests."], "caution": "Some of these results are doubtful; see the notes after them.", "structure": {"cell": {"a": 3.53, "c": 6.056}, "sites": [["Ca", "1a", 0, 0, 0], ["Mg", "2d", "1/3", "2/3", 0.3598], ["N", "2d", "1/3", "2/3", 0.7331]], "relaxed_in": "r²SCAN", "starting_structure": "a calculated one from the Materials Project"}, "values": {"net_doping_per_cm3": [1e+18, 1e+19, 1e+20, 1e+21], "seebeck_coefficient_microvolt_per_K": {"300 K": [-312, -135, -45, null], "600 K": [-409, -220, -110, null], "900 K": [-497, -307, -177, null]}, "seebeck_coefficient_with_scattering_by_density_of_states_microvolt_per_K": {"300 K": [-263, -97, 2, null], "600 K": [-350, -163, -13, null], "900 K": [-405, -212, -46, null]}, "seebeck_coefficient_by_axis_microvolt_per_K": {"a": {"300 K": [-312, -135, -49, null], "600 K": [-411, -223, -122, null], "900 K": [-507, -318, -193, null]}, "c": {"300 K": [-312, -135, -39, null], "600 K": [-406, -216, -90, null], "900 K": [-480, -289, -146, null]}}, "conductivity_over_relaxation_time_1e18_per_ohm_m_s": {"300 K": [0.11, 1.1, 9.4, null], "600 K": [0.11, 1.1, 8.7, null], "900 K": [0.095, 0.93, 7.9, null]}, "conductivity_over_relaxation_time_by_axis_1e18_per_ohm_m_s": {"a": {"300 K": [0.1, 1.0, 8.7, null], "600 K": [0.098, 0.96, 8.3, null], "900 K": [0.089, 0.88, 7.8, null]}, "c": {"300 K": [0.13, 1.3, 11, null], "600 K": [0.13, 1.2, 9.6, null], "900 K": [0.11, 1.0, 8.1, null]}}, "fermi_level_above_the_conduction_band_bottom_eV": {"300 K": [-0.02, 0.06, 0.29, null], "600 K": [-0.11, 0.02, 0.25, null], "900 K": [-0.23, -0.04, 0.2, null]}, "conductivity_mass_in_electron_masses": {"300 K": [0.25, 0.25, 0.3, null], "600 K": [0.26, 0.27, 0.32, null], "900 K": [0.3, 0.3, 0.36, null]}, "seebeck_mass_in_electron_masses": {"300 K": [0.24, 0.24, 0.33, null], "600 K": [0.26, 0.27, 0.44, null], "900 K": [0.34, 0.36, 0.56, null]}, "highest_power_factor_over_relaxation_time_1e10_W_per_m_K2_s": {"300 K": 9.6, "600 K": 33, "900 K": 62}, "doping_at_that_power_factor_per_cm3": {"300 K": 6e+20, "600 K": 8e+20, "900 K": 1e+21}, "seebeck_coefficient_at_that_power_factor_microvolt_per_K": {"300 K": -52, "600 K": -83, "900 K": -110}, "with_a_coefficient_of_at_least_100_microvolt_per_K": {"highest_power_factor_over_relaxation_time_1e10_W_per_m_K2_s": {"300 K": 2.0, "600 K": 29}, "doping_at_that_power_factor_per_cm3": {"300 K": 1e+19, "600 K": 5e+20}, "seebeck_coefficient_at_that_power_factor_microvolt_per_K": {"300 K": -130, "600 K": -100}}, "gap_of_these_bands_eV": 3.25}, "ground_state": {"method": "r²SCAN", "program": "dft", "energy_above_hull_meV_per_atom": 0, "magnetic_order": "none"}, "notes_on_the_results": {"notes": ["The bands are r²SCAN's, corrected by a fit to HSE06's own levels at 61 k-points. Near the edges the fit misses a point that is left out of it by about 1 meV, on average.", "The bands have a gap of 3.25 eV, against a gap of 2.77 eV in r²SCAN with spin–orbit coupling.", "Within 0.3 eV of their bottom, the conduction bands have minima at Γ (one valley).", "A null Seebeck coefficient at one doping is where the Fermi level would lie over 0.5 eV beyond the gap, which wasn't calculated.", "The highest power factor is sought among the dopings of 10¹⁷ to 10²¹ per cm³ that give the coefficient the carriers' own sign, and leave the Fermi level within 0.5 eV of the gap. At 600 and 900 K it is still rising at one of those limits. At 300 and 600 K its coefficient is under 100 μV/K in size, so the carriers' own conduction of heat would leave a poor thermoelectric."], "on_the_method": {"known_error": "In our only tests with gaps over 1 eV in r²SCAN, on three oxides and TiCoSb, whose gaps reach 2.2 eV, it fell short of all 14 measured coefficients, typically by a third."}}, "run_times": {"this_property": ["r²SCAN+SOC single point with band energies, 3 runs (5 atoms, 196 k-points): from 7 s (bands at 15 k-points) to 18 s (bands at 76 k-points) on 4 vCPUs (AMD EPYC), summing to 32 s.", "r²SCAN+SOC single point with band energies (5 atoms, 196 k-points, bands at 130 k-points): 9 s on 16 vCPUs (AMD EPYC).", "Gaussian-process model of a hybrid's correction to the bands, 3 runs: 1 to 2 s each on 4 vCPUs (AMD EPYC), summing to 4 s.", "HSE06+SOC single point with band energies, 2 runs (5 atoms, 81 k-points, light settings): 22 s (bands at 20 k-points) and 28 s (bands at 28 k-points) on 16 vCPUs (AMD EPYC).", "BoltzTraP2, band interpolation and Boltzmann transport (5 atoms, 6 bands, 149 irreducible k-points): 8 s on 4 vCPUs (AMD EPYC).", "BoltzTraP2, band interpolation and search for valleys (5 atoms, 6 bands, 149 irreducible k-points): 5 s on 4 vCPUs (AMD EPYC).", "Together these used 19 vCPU-minutes."]}}